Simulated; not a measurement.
{"formula": "Sr2Zn", "space_group": "I4/mmm", "property": "orbital make-up of the electronic states", "method": {"name": "r²SCAN, with Löwdin's projections of the states", "program": "our DFT code", "known_error": "In our tests on 61 crystals, our DFT code and VASP agreed within 0.05 eV on a centre and 1 point on a share nine times in ten, but another choice of orbitals often changes a share by 10 to 60% of itself, and typically moves a centre by 0.1 eV, or by 0.3 for an early metal's d and 0.7 for a metal's p."}, "notes": ["Our DFT code projects the states on free atoms' orbitals, made orthogonal by Löwdin's method, and our own script averages over energy, so counts and shares are approximate.", "A shell's centre is the mean energy of the middle 80% of its filled states, over all its element's atoms, and its marks are the means around their 10% and 90% points. Its count includes its share of the bonds, so a formally empty shell has one too.", "In our tests against measurement (in arXiv:1505.05245 and arXiv:2007.11150), r²SCAN put the d states of Zn and Cd 1.6 to 3.2 eV too high.", "Energies are from the Fermi level, and states are counted down to −17 eV. A shell may have gaps between its marks, so its centre is a mean and needn't be a level. Weight in a distant band can pull a mark far out, and the centre too.", "Densities of states are of both spins, and are converged to about 5%, except beside narrow peaks and in dips. Those at the Fermi level are averaged over about 0.1 eV, so beside a steep edge they take in its tail.", "The rest of the states lies in shells that aren't named, such as most elements' outer s, or in no orbital, as between the atoms. Most metals' empty p shells aren't projected on, so their neighbours' counts and shares take in part of that weight.", "The empty d shell of Sr is projected on for the shares, and not for the counts.", "The d shell of Sr is wide enough to take in part of the neighbours' states, so its weight at the Fermi level can be too high."], "values": {"filled_shells": {"Zn 3d": {"electrons_per_atom": 10.0, "centre_eV": -7.15, "lower_mark_eV": -7.2, "upper_mark_eV": -7.1}}, "states_at_the_fermi_level_per_eV_per_atom": 0.48, "mean_states_per_eV_per_atom_in_ranges_from_the_fermi_level": {"−1.5 to 0 eV": 0.67, "−0.3 to 0 eV": 0.64, "0 to 0.3 eV": 0.68, "0 to 1.5 eV": 0.92}, "shares_at_the_fermi_level_percent": {"Sr 4d": 75, "the rest": 24}, "states_at_the_fermi_level_per_eV_per_atom_of_its_element": {"Sr 4d": 0.54, "Zn 3d": 0.004}}, "structure": {"cell": {"a": 3.958, "c": 14.412}, "sites": [["Sr", "4e", 0, 0, 0.3706], ["Zn", "2a", 0, 0, 0]], "relaxed_in": "r²SCAN", "starting_structure": "a calculated one from the Open Quantum Materials Database"}, "ground_state": {"method": "r²SCAN", "program": "our DFT code", "energy_above_hull_meV_per_atom": null, "magnetic_order": "antiferromagnetic"}, "notes_on_the_results": {"notes": ["Within 1.5 eV of the Fermi level the density of states, per eV and atom and averaged over about 0.1 eV, is highest (1.40) at +1.35 eV. Within 1.5 eV of the Fermi level it is lowest (0.36) at −1.15 eV.", "The remaining notes are on the crystal's structure and ground state.", "The spin density's absolute value adds up to 0.51 μB per formula unit, and the moments within atomic spheres, without their signs, to 0.04. Before it's relaxed, this state lies 3.9 meV per atom below the one without spin, and 3.9 on a finer k-mesh. DFT often gives a metal weak moments that the real one lacks, so this one's may not be real.", "The energy above the hull has no value, since the competing phases weren't searched for spins that no one atom holds, which could lower them too."]}, "run_times": {"this_property": ["Our DFT code, r²SCAN single point with density of states, 2 runs (3 atoms, 9×9×9 k-mesh, 17×17×17 k-mesh for the density of states, spin-polarised): 1.8 to 2.7 min each on 4 vCPUs (Intel Xeon).", "Our DFT code, r²SCAN single point with density of states, 2 runs (3 atoms, 9×9×9 k-mesh, 17×17×17 k-mesh for the density of states, spin-polarised): 35 to 55 s each on 16 vCPUs (Intel Xeon).", "Together these used 42 vCPU-minutes.", "Of these, the runs added for the analysis of the shells (methods run: r²SCAN) used 20 vCPU-minutes.", "Of these, the runs added for the analysis of the Fermi level (methods run: r²SCAN) used 22 vCPU-minutes.", "A calculation may also rest on runs that weren't added for it."]}}